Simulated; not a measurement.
{"material": "Y3Cu4Sn4", "space_group": "Immm (71)", "method": "Plane-wave PAW DFT in our DFT code, on a perfect, fully ordered crystal, which may really be disordered, or stable only at another pressure or temperature. The main method, r²SCAN, relaxed it at 0 K within its space group, and searched its primitive cell for a lower electronic or magnetic state. Its Fermi surface is in r²SCAN, PBEsol, LAK (the meta-GGA of Lebeda, Aschebrock and Kümmel), HSE06 and r²SCAN with spin–orbit coupling, all from that structure and any moments, with no further search. Spin–orbit coupling is left out unless it's named. The interpolated bands were cut into sheets at a row of energies, for a thermal mean at 295 K, and Chambers's formula was summed over the electrons' semiclassical orbits on them, without magnetic breakdown. Except in any section on phonons, the scattering isn't calculated. Every state is assumed to have either the same mean free path λ or the same relaxation time, whose size then cancels from the weak-field Hall coefficient.", "definitions": "The Hall tensor R is that of E = (R B) × J, and is negative for electrons. Its mean is a third of its trace. The Hall density is 1/|eR|, from that mean, and counts the carriers only for a single round pocket. ρλ is the resistivity times an equal path, and its mean is that of the mean conductivity. The Hall mobility is the size of the mean R over the mean resistivity, so in an anisotropic metal it mixes directions. It's left out where the anisotropy is extreme, or puts it above the mobility for every choice of axes. The ballistic conductance is per area of the named plane. x lies along a, y in the plane of a and b, and z at right angles to both.", "tests": "Our tests, as shares of a Hall tensor's largest component (or of 0.5e-10 m³/C, if that is more), for assumed scattering: in the main method, finer meshes and sheets moved about 4,000 metals' tensors at 0 K by a median 0.3%, about one in 100 by over 10%, and the worst by 56%. Our own sum over the triangles stands in for the orbits where the usual sheets failed, where ρλ differs over tenfold between directions, or where the tensors at 0 and 295 K lie very far apart. In PBEsol, VASP with BoltzTraP2 repeated 131 cells of up to 8 atoms within a median 2.5% for equal paths and 5% for equal times, though a tenth were over about 20% off, and the worst 73%. The finer settings moved the mean transverse magnetoresistance at 100 T nm by a median 0.3% of itself and up to 20%, where it's over 0.001%. HSE06's k-mesh is twice as coarse as the others', and neither it nor the phonons' meshes were tested.", "lab_check": "Our Hall coefficients missed their lab check, which was fixed beforehand for equal paths. In 15 nonmagnetic compounds at room temperature, two of them silicides and none an aluminide, the main method's differed from the measured ones by a median 59%, with one sign wrong, and 5 of 14 elements' signs were wrong too. For equal times the compounds' differed by 57%, with no sign wrong. With the phonons' own scattering they differed by 39%, with no sign wrong, in the 14 that gave a value. Most of the measurements are of films or were read off figures, and three doubtful ones were left out. Other studies of three of our worst misses, which we looked for only afterwards, differ from those used by up to tenfold and lie nearer to ours, so these figures may overstate our errors up to twofold.", "series": ["Crystals in Immm with 4 Cu, 1+2 Y and 2+2 X in the primitive cell: Hall coefficients"], "doubts": ["Some of these results are doubtful; see the notes after them."], "with_the_phonons'_scattering": "Its phonons weren't calculated, so its stability is unchecked too.", "Hall_coefficient_at_295_K_for_assumed_scattering_1e-10_m3_C": {"r²SCAN": {"equal_mean_free_paths": {"field along a": 6.66, "field along b": 10.6, "field along c": 15.3, "mean": 10.9}, "equal_relaxation_times": {"field along a": 5.68, "field along b": 1.05, "field along c": 12.8, "mean": 6.51}}, "PBEsol": {"equal_mean_free_paths": {"field along a": 6.69, "field along b": 7.34, "field along c": 14.0, "mean": 9.33}, "equal_relaxation_times": {"field along a": 7.17, "field along b": -0.232, "field along c": 12.2, "mean": 6.4}}, "LAK": {"equal_mean_free_paths": {"field along a": 6.74, "field along b": 9.5, "field along c": 15.1, "mean": 10.5}, "equal_relaxation_times": {"field along a": 5.9, "field along b": 1.14, "field along c": 12.8, "mean": 6.62}}, "HSE06": {"equal_mean_free_paths": {"field along a": 5.68, "field along b": 11.9, "field along c": 15.0, "mean": 10.8}, "equal_relaxation_times": {"field along a": 5.73, "field along b": 2.5, "field along c": 12.9, "mean": 7.05}}, "r²SCAN with spin–orbit coupling": {"equal_mean_free_paths": {"field along a": 6.62, "field along b": 10.9, "field along c": 15.4, "mean": 10.9}, "equal_relaxation_times": {"field along a": 5.8, "field along b": 1.2, "field along c": 12.7, "mean": 6.57}}}, "its_mean_for_equal_paths": {"sign": "All 5 methods with a value have it positive, though they share that assumption.", "range_across_methods_1e-10_m3_C": 1.57, "as_percent_of_their_mean_size": 15.0}, "from_that_mean": {"r²SCAN": {"sign": "as of holes", "Hall_density_1e22_per_cm3": 0.575, "Hall_density_per_atom": 0.118, "Hall_mobility_for_each_nm_of_path_cm2_V_s": 3.23}, "PBEsol": {"sign": "as of holes", "Hall_density_1e22_per_cm3": 0.669, "Hall_density_per_atom": 0.138, "Hall_mobility_for_each_nm_of_path_cm2_V_s": 2.83}, "LAK": {"sign": "as of holes", "Hall_density_1e22_per_cm3": 0.597, "Hall_density_per_atom": 0.123, "Hall_mobility_for_each_nm_of_path_cm2_V_s": 3.08}, "HSE06": {"sign": "as of holes", "Hall_density_1e22_per_cm3": 0.575, "Hall_density_per_atom": 0.118, "Hall_mobility_for_each_nm_of_path_cm2_V_s": 3.23}, "r²SCAN with spin–orbit coupling": {"sign": "as of holes", "Hall_density_1e22_per_cm3": 0.57, "Hall_density_per_atom": 0.117, "Hall_mobility_for_each_nm_of_path_cm2_V_s": 3.24}}, "by_band_in_r²SCAN_for_equal_paths": {"about": "The bands near the Fermi level, upwards in energy, but for those with next to no part. Two that a screw axis sticks together on a face of the zone count as one.", "bands": [{"percent_of_the_conductivity": 3.0, "part_of_the_mean_Hall_coefficient_1e-10_m3_C": 2.1}, {"percent_of_the_conductivity": 43.2, "part_of_the_mean_Hall_coefficient_1e-10_m3_C": 5.54}, {"percent_of_the_conductivity": 53.7, "part_of_the_mean_Hall_coefficient_1e-10_m3_C": 3.23}, {"percent_of_the_conductivity": 0.0, "part_of_the_mean_Hall_coefficient_1e-10_m3_C": -0.005}]}, "magnetoresistance": {"about": "The rise of the resistivity in a field, in % and to no finer than 0.001, for equal paths. It depends only on the field times the path. A mean is over fields and currents along x, y and z. These values have no lab check.", "transverse_mean": {"r²SCAN": {"100 T nm": 1.7, "1000 T nm": 41.0}, "PBEsol": {"100 T nm": 1.8, "1000 T nm": 43.0}, "LAK": {"100 T nm": 1.6, "1000 T nm": 39.0}, "HSE06": {"100 T nm": 1.6, "1000 T nm": 40.0}, "r²SCAN with spin–orbit coupling": {"100 T nm": 1.6, "1000 T nm": 41.0}}, "longitudinal_mean": {"r²SCAN": {"100 T nm": 0.52, "1000 T nm": 10.0}, "PBEsol": {"100 T nm": 0.57, "1000 T nm": 11.0}, "LAK": {"100 T nm": 0.47, "1000 T nm": 9.7}, "HSE06": {"100 T nm": 0.48, "1000 T nm": 9.4}, "r²SCAN with spin–orbit coupling": {"100 T nm": 0.47, "1000 T nm": 10.0}}, "in_r²SCAN_at_100_T_nm": {"field along x": {"current along x": 0.28, "current along y": 2.1, "current along z": 2.8}, "field along y": {"current along x": 0.72, "current along y": 0.52, "current along z": 2.3}, "field along z": {"current along x": 0.9, "current along y": 1.4, "current along z": 0.78}}}, "Fermi_surface": {"r²SCAN": {"rho_lambda_1e-16_ohm_m2": {"along a": 24.2, "along b": 35.7, "along c": 50.2, "mean": 33.6}, "mean_speed_1e5_m_s": 6.78, "ballistic_conductance_1e15_S_m2": {"(001)": 0.171, "(100)": 0.264, "(010)": 0.198, "(110)": 0.263, "(101)": 0.261, "(011)": 0.201, "(111)": 0.258}}, "PBEsol": {"rho_lambda_1e-16_ohm_m2": {"along a": 23.7, "along b": 35.1, "along c": 49.3, "mean": 32.9}, "mean_speed_1e5_m_s": 6.28, "ballistic_conductance_1e15_S_m2": {"(001)": 0.175, "(100)": 0.27, "(010)": 0.201, "(110)": 0.269, "(101)": 0.266, "(011)": 0.204, "(111)": 0.264}}, "LAK": {"rho_lambda_1e-16_ohm_m2": {"along a": 24.7, "along b": 35.4, "along c": 50.5, "mean": 33.9}, "mean_speed_1e5_m_s": 6.84, "ballistic_conductance_1e15_S_m2": {"(001)": 0.172, "(100)": 0.26, "(010)": 0.198, "(110)": 0.261, "(101)": 0.256, "(011)": 0.201, "(111)": 0.256}}, "HSE06": {"rho_lambda_1e-16_ohm_m2": {"along a": 24.0, "along b": 37.0, "along c": 48.5, "mean": 33.6}, "mean_speed_1e5_m_s": 7.85, "ballistic_conductance_1e15_S_m2": {"(001)": 0.173, "(100)": 0.264, "(010)": 0.192, "(110)": 0.262, "(101)": 0.262, "(011)": 0.198, "(111)": 0.258}}, "r²SCAN with spin–orbit coupling": {"rho_lambda_1e-16_ohm_m2": {"along a": 24.3, "along b": 35.8, "along c": 50.5, "mean": 33.8}, "mean_speed_1e5_m_s": 6.68, "ballistic_conductance_1e15_S_m2": {"(001)": 0.171, "(100)": 0.263, "(010)": 0.197, "(110)": 0.262, "(101)": 0.26, "(011)": 0.2, "(111)": 0.257}}}, "at_0_K": {"Hall_coefficient_1e-10_m3_C": {"r²SCAN": {"equal_mean_free_paths": {"field along a": 7.55, "field along b": 11.1, "field along c": 15.4, "mean": 11.3}, "equal_relaxation_times": {"field along a": 5.73, "field along b": 1.06, "field along c": 12.8, "mean": 6.54}}}, "largest_change_of_a_component_with_finer_meshes_and_sheets_in_r²SCAN": {"equal_mean_free_paths": {"1e-10_m3_C": 0.025, "percent_of_the_largest_component": 0.2}, "equal_relaxation_times": {"1e-10_m3_C": 0.016, "percent_of_the_largest_component": 0.1}}}, "copper_calculated_likewise": {"Hall_coefficient_at_295_K_1e-10_m3_C": {"with_the_phonons'_scattering": {"r²SCAN": -0.399, "PBEsol": -0.389, "RPBE": -0.477}, "equal_mean_free_paths": {"r²SCAN": -0.357, "PBEsol": -0.358, "LAK": -0.35, "HSE06": -0.375}, "equal_relaxation_times": {"r²SCAN": -0.452, "PBEsol": -0.453, "LAK": -0.444, "HSE06": -0.472}}, "transverse_magnetoresistance_at_100_T_nm_percent": {"r²SCAN": 0.027, "PBEsol": 0.027, "LAK": 0.027, "HSE06": 0.028}}, "structure_in_r²SCAN": {"conventional_cell": {"lengths_A": [4.4516, 6.929, 14.6666], "angles_deg": [90.0, 90.0, 90.0]}, "primitive_vectors_A": [[-2.2258, 3.4645, 7.3333], [2.2258, -3.4645, 7.3333], [2.2258, 3.4645, -7.3333]], "fractional_sites": [["Y", 0.0, 0.0, 0.0], ["Y", 0.3683, 0.8683, 0.5], ["Y", 0.6317, 0.1317, 0.5], ["Cu", 0.6435, 0.3297, 0.3138], ["Cu", 0.0159, 0.3297, 0.6862], ["Cu", 0.9841, 0.6703, 0.3138], ["Cu", 0.3565, 0.6703, 0.6862], ["Sn", 0.7023, 0.5, 0.2023], ["Sn", 0.2977, 0.5, 0.7977], ["Sn", 0.2165, 0.2165, 0.0], ["Sn", 0.7835, 0.7835, 0.0]]}, "notes_on_the_results": {"doubts": ["In r²SCAN its ρλ differs 2.1-fold between directions, so a polycrystal's Hall coefficient can lie far from this mean."]}, "run_times": ["relaxation of the crystal in our DFT code, with no result as it ran out of memory: 1,319 s on 32 vCPUs (Intel Xeon).", "r²SCAN relaxation of the crystal, with a search for lower electronic states, in our DFT code (11 atoms): 1,041 s on 60 vCPUs (Intel Xeon).", "r²SCAN Fermi sheets at 295 K, with their orbits in a magnetic field, in our DFT code (11 atoms): 620 s on 16 vCPUs (Intel Xeon).", "r²SCAN Fermi sheets at 0 K, with their orbits in a magnetic field, in our DFT code, 2 runs (11 atoms): 169 to 304 s each on 16 vCPUs (Intel Xeon).", "PBEsol Fermi sheets at 295 K, with their orbits in a magnetic field, in our DFT code (11 atoms): 323 s on 16 vCPUs (Intel Xeon).", "LAK Fermi sheets at 295 K, with their orbits in a magnetic field, in our DFT code (11 atoms): 388 s on 16 vCPUs (Intel Xeon).", "HSE06 Fermi sheets at 295 K, with their orbits in a magnetic field, in our DFT code (11 atoms): 654 s on 16 vCPUs (Intel Xeon).", "r²SCAN with spin–orbit coupling Fermi sheets at 295 K, with their orbits in a magnetic field, in our DFT code (11 atoms): 1,063 s on 16 vCPUs (Intel Xeon)."]}